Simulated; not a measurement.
{"material": "amorphous SiO₂/largely crystalline HfO₂ with an oxide layer of 50% Sc and 50% Tc", "family": "dipole layers between amorphous silica and largely crystalline hafnia", "design": {"dopant": "Sc", "codopant": "Tc", "share": 50}, "added_cations_1e14_per_cm2": {"Sc": 3.63, "Tc": 3.63}, "method": "Learned potentials made this structure. NEP89 quenched the two films, and PET-MAD relaxed them, and then, with every mass set to 25 u, melted the middle of the stack at 5000 K, held it at 3200 K for 4.5 ps, cooled it to 1400 K in 9 ps and then to 100 K, and relaxed it. r²SCAN at 500 eV (PAW, Γ point, dipole correction) then relaxed it for up to 12 steps, towards 0.12 eV/Å. Atoms tagged 0 stayed where the potentials put them, and those tagged 2 moved as one body. The undoped stacks' and crystalline oxides' values were calculated beforehand in the DFT code, with the same PAW files. A threshold shift is the vacuum step of a blank, which is the same stack with a layer of HfO₂, less this stack's. In trials with Tc alone, no chain of bonds joined the silica to the hafnia in 8 of 11 cells. The shift of such a cell is that of two separate faces with the oxide between them, and not of a bonded gate stack.", "check_against_measurements": "This method missed its check: for six elements, differences between mean shifts were 0.32 V off, where 0.25 was allowed and predicting no change gives 0.44. That supports a large change's direction, and not its size. The other quantities are unchecked. Measured with Sc alone, in other stacks: −0.05 V for a whole film of its oxide, with fixed charge taken out (Adachi et al., ECS Transactions 11(4), 157, 2007). No measured shift was compared for Tc.", "limits": "There is no silicon channel, gate metal or fixed charge, and the layer was put at the interface by hand. The potentials have no explicit long-range electrostatics. PET-MAD's energies favour large dipoles more than r²SCAN's do, so it probably exaggerates differences between layers. The slab's free faces can set its gap. The melt's height is fixed by an assumed volume for each oxide, which the added thickness mostly repeats.", "note": "This is one small glass. Its step scatters from glass to glass by 0.6 to 1.2 V, depending on the layer, so only the mean of many is a prediction. A state's shares are as the DFT code divides it among the atoms, and another division would give other shares.", "zero_of_the_shifts": "The blank only adds HfO₂ to HfO₂, which should shift nothing, yet its vacuum step lies 0.26 ± 0.05 V from that of the stack with no layer, for an unknown cause. So the zero of these shifts is unsure by about that much, and those from the blank were mostly more negative than the measured ones. This layer's mean shift is negative from the blank and positive from the stack with no layer, so the calculation doesn't show which way it moves a threshold.", "threshold_shift_of_all_cells_V": {"mean": -0.241, "standard_error": 0.084, "cells": 105, "mean_from_the_stack_with_no_layer": 0.039}, "r2SCAN": {"vacuum_step_hafnia_less_silica_eV": -2.345, "slab_gap_eV": 0.65, "highest_filled_state_shares": {"O": 0.94, "Si": 0.03, "Hf": 0.0, "Sc": 0.02, "Tc": 0.01}, "lowest_empty_state_shares": {"O": 0.47, "Si": 0.0, "Hf": 0.02, "Sc": 0.01, "Tc": 0.5}, "threshold_shift_V": 1.369, "largest_force_left_eV_per_angstrom": 0.103, "dopants": {"Sc": {"effective_coordination_number": 4.55, "oxygen_bond_angstrom": 2.048, "share_of_its_oxygens_on_Si": 0.42, "share_of_its_oxygens_on_Hf": 0.42}, "Tc": {"effective_coordination_number": 4.01, "oxygen_bond_angstrom": 1.733, "share_of_its_oxygens_on_Si": 0.06, "share_of_its_oxygens_on_Hf": 0.35}}, "Si_O_Si_bridges": 44, "oxygens_on_one_Si": 8, "O_O_bonds": 0}, "structure_from_the_learned_potentials": {"cell_angstrom": [10.5, 10.5, 31.0], "elements": "O O O O O O Si O Si Si Si O O O O O Si Si Si O O O O O O Si Si Si O O O Si O O O O Si O O O O Si O O O O Si Si O O Si Si O O Si O O O O O Si Si Si Si O O O Si O O O Si O O Hf O O Hf O Hf O O O Hf O Hf O O O O Hf O Hf Hf Hf Hf O O O O O O Hf O O O Hf O Hf O O O O Hf O O Hf Hf O O O Hf O O Hf O Hf O O O Hf Hf O O O Hf Hf O O O O Hf O O O O O Sc Sc O O O O Tc O O O O Tc O Sc O O O O Tc O O O O Tc Sc", "tags": "1011100110110100010100100110001000010111100100001000111100111110010101012111221222212211122121112112112221111211222212122112211221112212211122211111111111111111111111111111", "positions_angstrom": [[7.901, 2.678, 9.951], [5.072, 6.774, 6.672], [6.285, 5.2, 9.198], [8.285, 4.367, 12.013], [1.269, 8.182, 12.11], [7.881, 7.636, 6.334], [1.552, 8.604, 6.677], [7.813, 6.746, 10.722], [4.708, 5.341, 9.697], [4.148, 9.952, 6.509], [8.222, 0.126, 11.891], [5.016, 6.863, 10.312], [2.979, 3.093, 6.579], [2.123, 2.529, 12.117], [3.766, 5.393, 8.401], [9.77, 1.144, 8.766], [4.413, 2.364, 6.81], [6.684, 9.121, 14.136], [8.202, 1.289, 9.17], [4.267, 4.247, 10.781], [1.189, 4.68, 8.161], [5.832, 3.13, 6.502], [0.565, 9.687, 9.987], [2.469, 7.542, 7.541], [9.342, 5.638, 5.613], [1.037, 6.607, 11.729], [2.683, 1.034, 12.001], [9.357, 4.074, 6.06], [6.7, 7.83, 8.526], [0.802, 9.751, 7.54], [1.167, 6.508, 10.092], [0.252, 5.694, 9.022], [4.373, 0.968, 5.962], [9.897, 6.681, 8.021], [2.63, 5.498, 6.078], [9.965, 6.356, 12.132], [3.447, 0.871, 8.963], [8.547, 1.69, 12.238], [7.52, 8.609, 15.412], [6.193, 2.925, 11.98], [0.024, 3.206, 17.519], [7.42, 2.819, 6.782], [1.883, 1.278, 8.78], [5.524, 5.479, 12.681], [0.444, 3.66, 5.972], [4.423, 2.023, 8.398], [1.805, 4.212, 6.704], [0.62, 0.262, 8.78], [7.175, 10.208, 13.052], [3.784, 10.035, 8.102], [9.432, 7.019, 6.481], [6.34, 7.835, 6.948], [3.536, 0.357, 13.206], [9.64, 4.949, 9.919], [6.562, 6.752, 9.718], [1.964, 5.587, 12.501], [8.34, 2.939, 5.374], [7.462, 1.465, 7.715], [6.369, 7.814, 13.233], [3.517, 0.709, 10.593], [5.012, 3.997, 12.232], [8.89, 5.612, 11.197], [5.261, 6.723, 13.652], [3.541, 6.37, 7.126], [8.438, 3.956, 7.458], [7.778, 0.131, 10.278], [2.795, 9.296, 5.804], [7.744, 2.923, 11.542], [5.598, 9.187, 6.384], [9.45, 9.59, 12.06], [0.24, 7.899, 5.937], [0.493, 9.511, 11.58], [7.868, 3.059, 23.608], [0.203, 0.467, 18.545], [1.964, 9.676, 18.391], [3.391, 5.273, 15.224], [7.867, 10.06, 23.609], [4.029, 1.305, 24.105], [0.41, 4.824, 14.88], [1.364, 6.554, 25.2], [7.911, 1.307, 25.565], [10.396, 6.556, 23.806], [10.395, 3.056, 23.808], [2.888, 3.227, 21.371], [2.658, 4.805, 25.576], [1.364, 3.054, 25.201], [8.156, 4.735, 19.505], [0.95, 7.437, 15.283], [6.073, 0.048, 20.976], [7.911, 4.806, 25.563], [6.618, 3.054, 25.195], [3.945, 8.352, 21.934], [9.281, 4.805, 24.093], [8.156, 3.16, 21.368], [5.144, 1.312, 19.817], [2.915, 10.098, 21.471], [0.218, 1.305, 25.621], [2.396, 7.792, 18.772], [0.156, 8.749, 17.504], [5.472, 1.304, 25.626], [3.612, 4.707, 17.656], [4.547, 6.09, 19.736], [1.364, 10.054, 25.201], [0.217, 4.806, 25.622], [2.618, 6.558, 23.619], [6.696, 2.641, 20.148], [5.09, 6.619, 21.552], [9.2, 4.778, 22.018], [5.041, 9.863, 16.892], [10.394, 10.054, 23.81], [6.593, 5.215, 21.341], [3.954, 1.371, 21.895], [5.142, 10.054, 23.813], [6.618, 6.553, 25.194], [2.658, 1.308, 25.577], [5.471, 8.303, 25.626], [2.708, 5.901, 18.979], [9.281, 1.305, 24.093], [8.881, 1.19, 21.907], [2.616, 3.059, 23.618], [7.869, 6.558, 23.608], [10.17, 4.615, 19.225], [5.643, 0.874, 17.972], [2.659, 8.307, 25.575], [4.03, 8.304, 24.103], [6.746, 7.82, 21.169], [7.655, 9.652, 21.553], [5.471, 4.804, 25.626], [7.91, 8.306, 25.562], [9.13, 8.248, 22.005], [10.446, 0.89, 20.516], [8.435, 6.471, 21.217], [0.217, 8.303, 25.623], [5.142, 3.054, 23.813], [8.8, 10.038, 19.871], [6.618, 10.053, 25.195], [9.282, 8.304, 24.093], [1.229, 9.686, 20.521], [5.304, 9.726, 14.883], [3.908, 4.886, 22.038], [5.142, 6.554, 23.811], [4.029, 4.804, 24.105], [2.616, 10.061, 23.619], [1.668, 4.522, 20.087], [1.956, 2.927, 15.502], [2.378, 1.483, 17.776], [3.877, 7.526, 13.799], [2.231, 3.909, 13.459], [3.295, 9.317, 14.297], [4.104, 3.489, 13.411], [5.567, 8.171, 17.539], [4.193, 3.144, 19.867], [0.931, 5.659, 17.605], [0.227, 6.097, 15.986], [0.369, 0.833, 15.887], [1.275, 0.222, 12.226], [3.078, 9.655, 16.568], [9.797, 2.821, 20.173], [4.714, 4.809, 16.227], [5.747, 6.163, 15.196], [6.036, 4.497, 19.445], [10.002, 6.419, 19.968], [3.572, 10.359, 19.539], [1.553, 1.653, 21.318], [5.123, 3.248, 15.85], [9.196, 9.523, 18.115], [8.479, 0.02, 17.004], [9.043, 6.298, 16.263], [6.112, 5.308, 17.474], [8.202, 8.095, 18.218], [1.13, 2.07, 16.733], [6.983, 7.144, 16.688]]}, "structure_after_r2SCAN": {"cell_angstrom": [10.5, 10.5, 31.0], "elements": "O O O O O O Si O Si Si Si O O O O O Si Si Si O O O O O O Si Si Si O O O Si O O O O Si O O O O Si O O O O Si Si O O Si Si O O Si O O O O O Si Si Si Si O O O Si O O O Si O O Hf O O Hf O Hf O O O Hf O Hf O O O O Hf O Hf Hf Hf Hf O O O O O O Hf O O O Hf O Hf O O O O Hf O O Hf Hf O O O Hf O O Hf O Hf O O O Hf Hf O O O Hf Hf O O O O Hf O O O O O Sc Sc O O O O Tc O O O O Tc O Sc O O O O Tc O O O O Tc Sc", "tags": "1011100110110100010100100110001000010111100100001000111100111110010101012111221222212211122121112112112221111211222212122112211221112212211122211111111111111111111111111111", "positions_angstrom": [[7.908, 2.679, 9.95], [5.072, 6.774, 6.672], [6.32, 5.197, 9.13], [8.357, 4.359, 12.033], [1.323, 8.164, 12.098], [7.881, 7.636, 6.334], [1.552, 8.604, 6.677], [7.85, 6.715, 10.703], [4.754, 5.316, 9.662], [4.148, 9.952, 6.509], [8.331, 0.151, 11.855], [5.067, 6.816, 10.325], [2.979, 3.093, 6.579], [2.132, 2.485, 12.044], [3.766, 5.393, 8.401], [9.77, 1.144, 8.766], [4.413, 2.364, 6.81], [6.85, 9.137, 14.036], [8.202, 1.289, 9.17], [4.378, 4.205, 10.753], [1.189, 4.68, 8.161], [5.832, 3.13, 6.502], [0.628, 9.731, 10.021], [2.469, 7.542, 7.541], [9.342, 5.638, 5.613], [1.085, 6.611, 11.683], [2.768, 1.015, 11.996], [9.357, 4.074, 6.06], [6.7, 7.83, 8.526], [0.802, 9.751, 7.54], [1.168, 6.541, 10.054], [0.252, 5.694, 9.022], [4.373, 0.968, 5.962], [9.897, 6.681, 8.021], [2.63, 5.498, 6.078], [10.024, 6.347, 12.127], [3.447, 0.871, 8.963], [8.699, 1.705, 12.191], [7.721, 8.676, 15.308], [6.293, 2.884, 12.024], [0.315, 3.246, 17.397], [7.42, 2.819, 6.782], [1.883, 1.278, 8.78], [5.662, 5.439, 12.669], [0.444, 3.66, 5.972], [4.423, 2.023, 8.398], [1.805, 4.212, 6.704], [0.62, 0.262, 8.78], [7.256, 10.276, 12.992], [3.784, 10.035, 8.102], [9.432, 7.019, 6.481], [6.34, 7.835, 6.948], [3.692, 0.432, 13.2], [9.678, 4.924, 9.936], [6.597, 6.729, 9.695], [2.065, 5.613, 12.415], [8.34, 2.939, 5.374], [7.462, 1.465, 7.715], [6.566, 7.831, 13.123], [3.555, 0.672, 10.582], [5.112, 3.97, 12.204], [8.936, 5.607, 11.201], [5.436, 6.758, 13.536], [3.541, 6.37, 7.126], [8.438, 3.956, 7.458], [7.829, 0.122, 10.276], [2.795, 9.296, 5.804], [7.826, 2.919, 11.543], [5.598, 9.187, 6.384], [9.537, 9.604, 12.076], [0.24, 7.899, 5.937], [0.58, 9.514, 11.604], [8.304, 3.105, 23.445], [0.567, 0.495, 18.402], [2.32, 9.694, 18.282], [3.677, 5.326, 15.11], [8.303, 10.106, 23.446], [4.465, 1.352, 23.942], [0.652, 4.929, 14.786], [1.8, 6.6, 25.038], [8.347, 1.354, 25.402], [10.832, 6.602, 23.644], [10.831, 3.102, 23.646], [3.306, 3.265, 21.218], [3.094, 4.851, 25.414], [1.8, 3.1, 25.038], [8.551, 4.739, 19.369], [1.346, 7.514, 15.194], [6.473, 0.052, 20.774], [8.347, 4.853, 25.401], [7.054, 3.1, 25.032], [4.373, 8.399, 21.772], [9.717, 4.852, 23.93], [8.557, 3.209, 21.216], [5.551, 1.348, 19.637], [3.335, 10.144, 21.315], [0.654, 1.351, 25.458], [2.753, 7.81, 18.628], [0.501, 8.793, 17.351], [5.907, 1.35, 25.463], [3.939, 4.757, 17.544], [4.953, 6.131, 19.594], [1.8, 10.1, 25.038], [0.653, 4.852, 25.46], [3.053, 6.604, 23.456], [7.097, 2.665, 20.01], [5.514, 6.668, 21.395], [9.639, 4.819, 21.844], [5.332, 9.887, 16.789], [10.83, 10.101, 23.647], [7.009, 5.248, 21.204], [4.389, 1.412, 21.725], [5.578, 10.101, 23.65], [7.054, 6.6, 25.031], [3.094, 1.354, 25.415], [5.907, 8.35, 25.463], [3.099, 5.943, 18.9], [9.717, 1.351, 23.93], [9.289, 1.227, 21.762], [3.052, 3.106, 23.455], [8.304, 6.605, 23.445], [10.566, 4.64, 19.109], [6.028, 0.915, 17.794], [3.095, 8.353, 25.412], [4.466, 8.351, 23.941], [7.163, 7.858, 21.016], [8.049, 9.698, 21.41], [5.907, 4.851, 25.463], [8.346, 8.352, 25.4], [9.544, 8.303, 21.837], [10.85, 0.938, 20.385], [8.853, 6.522, 21.071], [0.653, 8.35, 25.46], [5.578, 3.101, 23.65], [9.192, 10.098, 19.73], [7.054, 10.1, 25.032], [9.718, 8.351, 23.93], [1.631, 9.729, 20.393], [5.469, 9.693, 14.789], [4.334, 4.917, 21.876], [5.578, 6.6, 23.649], [4.465, 4.85, 23.942], [3.052, 10.107, 23.456], [2.05, 4.545, 19.968], [2.213, 3.026, 15.378], [2.699, 1.56, 17.622], [4.058, 7.56, 13.676], [2.288, 3.906, 13.319], [3.461, 9.347, 14.232], [4.149, 3.47, 13.34], [5.884, 8.213, 17.466], [4.596, 3.185, 19.705], [1.295, 5.701, 17.467], [0.566, 6.202, 15.894], [0.682, 0.883, 15.753], [1.409, 0.15, 12.329], [3.357, 9.681, 16.469], [10.204, 2.846, 20.04], [5.011, 4.898, 16.093], [5.98, 6.287, 15.104], [6.447, 4.52, 19.3], [10.388, 6.476, 19.786], [3.967, 10.381, 19.36], [1.98, 1.674, 21.17], [5.442, 3.364, 15.642], [9.553, 9.548, 17.988], [8.827, 0.035, 16.873], [9.396, 6.454, 16.201], [6.46, 5.323, 17.332], [8.53, 8.162, 18.117], [1.431, 2.126, 16.598], [7.268, 7.187, 16.578]]}, "run_times": ["melt and quench of 2 cells with the learned potential PET-MAD, 64 runs (172 atoms): 2,296 to 7,483 s each on 4 vCPUs (AMD EPYC, Intel Xeon).", "r²SCAN relaxation, 128 runs (172 atoms): 174 to 1,281 s each on 16 vCPUs (AMD EPYC, Intel Xeon).", "HSE06 single point, 4 runs (172 atoms): 741 to 2,002 s each on 16 vCPUs (AMD EPYC, Intel Xeon)."]}